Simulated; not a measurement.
{"material": "amorphous Si₅₀B₂₂Mg₁₈Al₁₀ oxynitride with 20% N", "nominal_atomic_percent": {"Al": 3.99, "B": 8.77, "Mg": 7.17, "N": 12.03, "O": 48.12, "Si": 19.93}, "how_its_cells_were_made": "The learned potential PET-MAD-S 1.6 cooled 6 melts of about 100 atoms (starting temperature 4000 to 4400 K) at 110 to 120 K/ps, with its pressure corrected to DFT's, to 45% of their starting temperature, and then to 300 K in a few ps. VASP, in r²SCAN+rVV10 without spin, then relaxed each glass's atoms and volume at 0 K. Springs kept the hot anions from pairing. So fast a quench leaves more disorder than a real glass has, and the composition may really crystallise or unmix.", "caution": "Some of these results are doubtful; see the notes after them.", "cell": "Number 6 of 6. One cell's values scatter about the glass's.", "atoms_in_the_cell": {"Al": 4, "B": 8, "Mg": 7, "N": 12, "O": 47, "Si": 20}, "structure": {"method": "A learned potential's quench, last relaxed in r²SCAN+rVV10 by our DFT code.", "cubic_cell_side_angstrom": 10.766, "positions_angstrom": {"Al": [[8.48, 10.42, 1.61], [9.25, 0.43, 9.45], [5.18, 0.14, 5.25], [6.67, 8.24, 5.6]], "B": [[0.51, 1.04, 4.74], [5.24, 0.49, 8.22], [9.46, 1.68, 3.12], [6.24, 4.09, 6.98], [1.95, 3.32, 7.87], [2.34, 6.45, 4.67], [3.95, 4.01, 2.36], [8.22, 6.3, 3.5]], "Mg": [[8.7, 10.58, 4.89], [0.68, 4.86, 5.88], [8.44, 5.97, 7.34], [5.21, 2.02, 2.21], [7.59, 3.54, 8.88], [0.69, 10.27, 0.42], [4.29, 2.91, 9.03]], "N": [[3.0, 5.02, 1.91], [9.86, 8.09, 8.13], [3.49, 9.84, 5.12], [2.69, 6.12, 6.08], [1.36, 8.4, 6.4], [3.36, 2.67, 2.78], [5.35, 4.03, 2.34], [9.93, 1.44, 4.33], [4.9, 0.91, 9.43], [8.8, 1.66, 1.94], [9.1, 9.62, 3.07], [1.7, 1.64, 4.25]], "O": [[3.58, 7.9, 8.07], [7.57, 4.33, 6.81], [2.37, 10.73, 7.46], [4.21, 4.12, 10.45], [9.59, 8.66, 5.41], [5.89, 3.21, 7.98], [1.17, 1.03, 1.58], [8.23, 10.27, 8.37], [0.45, 5.84, 1.58], [2.45, 0.06, 10.1], [9.47, 10.38, 0.2], [7.74, 8.02, 9.81], [9.97, 3.79, 0.37], [9.52, 6.73, 3.29], [5.09, 7.68, 5.24], [10.16, 6.27, 6.25], [8.54, 2.04, 9.9], [7.66, 5.2, 2.99], [4.4, 0.21, 1.22], [5.58, 0.51, 3.41], [1.36, 5.62, 4.11], [4.42, 9.04, 10.26], [4.43, 1.76, 5.35], [3.15, 4.08, 7.75], [5.48, 0.09, 7.07], [7.39, 3.65, 0.75], [2.83, 7.42, 3.91], [0.81, 3.52, 2.61], [0.17, 0.59, 8.97], [5.26, 4.81, 6.29], [10.22, 6.2, 10.01], [3.24, 6.67, 10.48], [0.64, 10.72, 5.57], [7.63, 7.36, 4.27], [5.54, 6.81, 9.3], [4.76, 8.82, 2.86], [2.26, 2.24, 8.71], [0.84, 3.53, 7.21], [6.82, 9.94, 5.21], [1.6, 4.61, 10.38], [7.45, 7.86, 7.15], [6.79, 10.05, 1.39], [7.77, 5.46, 9.17], [6.71, 6.16, 0.79], [1.3, 6.68, 8.37], [0.82, 8.55, 10.32], [2.99, 3.83, 5.16]], "Si": [[4.17, 7.6, 9.57], [5.45, 10.14, 2.25], [0.15, 5.09, 0.17], [4.04, 8.46, 4.31], [6.98, 6.58, 10.0], [10.48, 7.86, 6.54], [2.05, 9.95, 6.04], [1.69, 2.12, 2.58], [1.43, 5.02, 2.55], [8.75, 2.76, 0.62], [3.08, 5.11, 0.18], [0.21, 7.49, 9.34], [9.14, 8.23, 3.85], [4.06, 10.6, 10.42], [8.26, 8.65, 8.39], [3.23, 2.35, 4.51], [3.66, 4.72, 6.33], [1.74, 0.69, 8.74], [6.67, 4.8, 1.72], [2.32, 7.3, 7.29]]}}, "density": {"method": "The volume that VASP's r²SCAN+rVV10 gave after the learned potential's quench.", "known_error": "It was 4% from the measured density (root mean square) in 45 oxide glasses and dense films.", "g_per_cm3": 2.46}, "thermal_conductivity": {"method": "Calculated by the harmonic theory of Allen and Feldman, in r²SCAN+rVV10 without spin, by our plane-wave PAW DFT code. That relaxed the cell's atoms again at its volume, to 0.003 eV/Å, and found its force constants by perturbation theory, at 500 eV and Γ. They were interpolated to 4×4×4 wavevectors, with the long-ranged forces of the Born charges. A mode's diffusivity sums its couplings to the others by the heat flux, and we gave that sum's delta function a Gaussian's standard deviation of 1.6 meV, which is four spacings of the lower half of the modes. The modes have Bose–Einstein statistics, and the structure is frozen at every temperature. Anharmonicity, the long free paths of sound waves, any electrons' heat and a film's interfaces are left out.", "known_error": "It usually reads low, and it failed its check on films. For about 55 bulk oxide glasses at room temperature, it gave a median 0.8 of the measured value, and 0.65 to 1.1 for eight in ten. About a quarter of those were measured as diffusivities, which we multiplied by our own heat capacities. For 19 oxide and nitride films the median was 0.8 too, but that range was 0.5 to 1.6, and it predicted the changes between one laboratory's films no better than assuming none. In–Zn and In–Ga–Zn oxides read 0.45 to 0.75, and no oxide of Hf or Zr could be checked. Other temperatures are nearly unchecked, and the cold values can be much lower still, as Si₃N₄'s was at 100 K.", "at_300_k_w_per_m_k": 0.912, "along_x_y_and_z_at_300_k_w_per_m_k": [0.836, 0.95, 0.949], "by_temperature_w_per_m_k": {"100 K": 0.414, "150 K": 0.604, "200 K": 0.741, "250 K": 0.839, "300 K": 0.912, "400 K": 1.01, "500 K": 1.07, "600 K": 1.1}}, "dielectric_response": {"method": "Perturbation theory in r²SCAN+rVV10 by our DFT code, on a shifted 2×2×2 mesh, with the ions' part from the harmonic modes at Γ. One soft mode can dominate that part in a cell.", "known_error": "These weren't themselves checked against measurements. In 356 oxide cells both constants were a median 2% above those of a method in VASP, whose static constant erred by about 25% against measured oxides. That one was 1.6 to 1.8 times too high for five of nine films with much La or Zr, and only 0.4 to 0.6 of the four highest measured constants, those of Nb₂O₅, SrTa₂O₆, LaLuO₃ and a bismuth borate.", "electronic_dielectric_constant": 2.59, "static_dielectric_constant": 5.43, "mean_born_charges_e": {"Al": 2.75, "B": 1.98, "Mg": 1.99, "N": -2.0, "O": -1.69, "Si": 3.14}}, "notes_on_the_results": {"caution": ["In this cell, as last relaxed in r²SCAN+rVV10 by our DFT code, boron has only two neighbours within 2 Å at 2 of 8 sites. The learned potential's fast quench often leaves such atoms, which a real glass needn't have. In r²SCAN+rVV10, cells with them typically have a harmonic mode at 1,800 to 2,100 cm⁻¹, which cells without them lack."]}, "run_times": ["r²SCAN+rVV10 relaxation, perturbation theory with a field and Allen–Feldman sums in our DFT code (98 atoms): 372 s on 16 vCPUs (AMD EPYC)."]}